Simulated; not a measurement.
{"formula": "Mg3Fe3O8", "space_group": "R-3m", "property": "orbital make-up of the electronic states", "method": {"name": "r²SCAN+U (U = 2.5 eV on Fe), with Löwdin's projections of the states", "program": "our DFT code", "known_error": "In our tests on eleven compounds of Cr to Ni, VASP's U, which acts on other orbitals than our DFT code's, gave the d states 1 to 9 points more of the valence edge, in one made the lowest empty state another band's, and moved the d states' centre up by up to 0.4 eV and the anion's p down by up to 0.6 in the five where those were compared, while another choice of orbitals often changes a share by 10 to 60% of itself."}, "notes": ["Our DFT code projects the states on free atoms' orbitals, made orthogonal by Löwdin's method, and our own script averages over energy, so counts and shares are approximate.", "A shell's centre is the mean energy of the middle 80% of its filled states, over all its element's atoms, and its marks are the means around their 10% and 90% points. Its count includes its share of the bonds, so a formally empty shell has one too.", "What a shell has below the lowest energy that is counted, as in the 2s bands of N, O and F, is left out, so its count can be short.", "Energies are from the Fermi level, and states are counted down to −12 eV. A shell may have gaps between its marks, so its centre is a mean and needn't be a level. Weight in a distant band can pull a mark far out, and the centre too.", "The U lowers the filled states of the shell that it acts on and raises the empty ones, so these figures depend on its size.", "Densities of states are of both spins, and are converged to about 5%, except beside narrow peaks and in dips. Those at the Fermi level are averaged over about 0.1 eV, so beside a steep edge they take in its tail.", "The rest of the states lies in shells that aren't named, such as most elements' outer s, or in no orbital, as between the atoms. Most metals' empty p shells aren't projected on, so their neighbours' counts and shares take in part of that weight.", "The remaining notes are on the crystal's structure and ground state.", "r²SCAN+U can choose the wrong magnetic order, or give one to a crystal that really has none."], "caution": "The crystal's structure or ground state is in some doubt; see the notes after the results.", "structure": {"cell": {"a": 5.906, "c": 14.484}, "sites": [["Mg", "9d", 0.5, 0, 0.5], ["Fe", "3a", 0, 0, 0], ["Fe", "6c", 0, 0, 0.3689], ["O", "6c", 0, 0, 0.2421], ["O", "18h", 0.1555, 0.8445, 0.0801]], "relaxed_in": "r²SCAN+U (U = 2.5 eV on Fe)", "starting_structure": "a calculated one from the Alexandria database"}, "values": {"filled_shells": {"Fe 3d": {"electrons_per_atom": 5.7, "centre_eV": -5.56, "lower_mark_eV": -6.9, "upper_mark_eV": -1.8}, "O 2p": {"electrons_per_atom": 5.3, "centre_eV": -2.64, "lower_mark_eV": -5.3, "upper_mark_eV": -0.9}}, "states_at_the_fermi_level_per_eV_per_atom": 0.18, "mean_states_per_eV_per_atom_in_ranges_from_the_fermi_level": {"−1.5 to 0 eV": 0.61, "−0.3 to 0 eV": 0.18, "0 to 0.3 eV": 0.24, "0 to 1.5 eV": 0.048}, "shares_at_the_fermi_level_percent": {"O 2p": 71, "Fe 3d": 26, "the rest": 4}, "states_at_the_fermi_level_per_eV_per_atom_of_its_element": {"Fe 3d": 0.21, "O 2p": 0.22}}, "ground_state": {"method": "r²SCAN+U", "program": "our DFT code", "energy_above_hull_meV_per_atom": 52, "magnetic_order": "ferrimagnetic", "kind_of_order_is_decided_in_this_method": false}, "notes_on_the_results": {"notes": ["Within 1.5 eV of the Fermi level the density of states, per eV and atom and averaged over about 0.1 eV, is highest (1.16) at −1.05 eV. Within 1.5 eV of the Fermi level it is lowest (0.000) at +1.20 eV.", "The remaining notes are on the crystal's structure and ground state.", "The magnetic order is undecided, since the lowest states are too close to rank with confidence.", "The electrons with a U may settle in several states, and this is the lowest that a search found in this cell.", "The crystal comes out as a metal with its U, which suits insulators: a U favours moments, and an order of charges or orbitals that would open a gap can be missed."]}, "run_times": {"this_property": ["Our DFT code, r²SCAN+U single point with density of states (14 atoms, 8×8×8 k-mesh, 14×14×14 k-mesh for the density of states, spin-polarised): 47 s on 16 vCPUs (AMD EPYC)."]}}